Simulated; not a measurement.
{"material": "amorphous Co₈₁Zr₁₉", "nominal_atomic_percent": {"Co": 81.0, "Zr": 19.0}, "how_its_cells_were_made": "The learned potential PET-OMat-S 1.0 cooled 4 melts of about 100 atoms (starting temperature 1600 to 1800 K) at 13 to 14 K/ps, with its pressure corrected to DFT's, to 45% of their starting temperature, and then to 300 K in a few ps. VASP, in r²SCAN at one k-point, with collinear spin from a ferromagnetic start, then relaxed each glass's atoms and volume at 0 K. So fast a quench leaves more disorder than a real glass has, and the composition may really crystallise or unmix.", "cell": "Number 4 of 4. One cell's values scatter about the glass's.", "atoms_in_the_cell": {"Co": 82, "Zr": 19}, "structure": {"method": "A learned potential's quench, relaxed in r²SCAN by VASP.", "cubic_cell_side_angstrom": 10.928, "positions_angstrom": {"Co": [[5.56, 4.36, 10.85], [0.92, 6.06, 6.47], [10.51, 5.25, 1.58], [6.56, 6.58, 0.62], [10.2, 4.58, 10.31], [8.53, 10.36, 2.13], [2.71, 6.96, 4.73], [9.64, 6.05, 5.55], [1.91, 3.93, 7.36], [3.18, 5.28, 2.93], [10.53, 1.56, 3.62], [0.07, 3.96, 5.22], [6.4, 0.62, 2.6], [0.86, 1.47, 8.17], [7.58, 7.25, 9.09], [2.8, 9.01, 8.69], [1.17, 8.94, 10.55], [10.08, 8.54, 0.97], [6.34, 2.78, 5.76], [8.43, 4.02, 5.46], [0.38, 7.98, 4.68], [1.87, 10.43, 5.15], [4.18, 10.76, 9.38], [7.75, 4.76, 9.45], [4.3, 2.28, 10.16], [4.88, 5.26, 4.74], [8.35, 0.12, 4.31], [8.12, 7.58, 6.65], [9.11, 2.57, 9.95], [2.49, 4.6, 5.11], [4.07, 6.09, 0.67], [3.42, 4.58, 9.63], [5.48, 4.91, 2.26], [1.11, 1.09, 1.36], [4.17, 3.5, 6.4], [10.33, 8.02, 6.91], [3.49, 1.51, 1.27], [2.64, 6.98, 10.09], [2.61, 8.99, 3.56], [8.78, 9.7, 8.09], [7.75, 0.65, 9.27], [9.32, 2.01, 5.54], [2.53, 10.91, 7.36], [7.85, 0.57, 6.68], [2.43, 0.74, 3.29], [7.07, 9.46, 6.04], [9.64, 1.13, 8.03], [9.95, 8.37, 9.46], [0.22, 6.72, 10.6], [5.45, 5.99, 9.3], [5.76, 0.4, 0.0], [1.76, 5.09, 0.52], [2.06, 0.32, 9.92], [3.18, 2.16, 8.14], [4.47, 10.5, 3.48], [1.02, 7.49, 8.46], [5.78, 7.76, 7.66], [5.87, 2.49, 1.4], [3.95, 1.05, 5.61], [9.91, 7.06, 2.87], [7.96, 1.27, 0.74], [0.54, 9.91, 8.36], [8.91, 8.56, 4.54], [6.44, 9.76, 8.38], [1.19, 5.29, 9.0], [8.26, 2.1, 3.0], [1.78, 8.56, 6.5], [8.86, 6.62, 0.15], [3.63, 3.79, 1.07], [5.89, 9.55, 1.54], [6.69, 9.3, 3.77], [9.68, 6.25, 8.5], [0.69, 5.76, 3.95], [7.76, 2.78, 7.79], [7.84, 8.04, 2.01], [9.56, 4.18, 3.4], [5.35, 3.75, 8.43], [10.06, 2.41, 1.31], [5.76, 7.3, 5.38], [6.86, 3.76, 3.67], [6.72, 2.55, 10.02], [6.13, 0.57, 4.94]], "Zr": [[7.78, 9.33, 10.7], [4.37, 9.35, 5.95], [1.34, 2.83, 10.3], [10.16, 3.79, 7.66], [7.55, 6.25, 3.85], [7.99, 4.22, 1.15], [1.62, 7.26, 1.96], [3.55, 6.29, 7.32], [4.35, 2.68, 3.67], [4.96, 8.32, 10.17], [0.16, 9.98, 2.84], [10.37, 10.44, 5.99], [3.14, 9.92, 1.13], [10.33, 0.11, 10.55], [6.89, 5.34, 6.98], [1.53, 2.0, 5.65], [4.77, 7.57, 2.87], [5.54, 1.18, 7.72], [1.32, 3.42, 2.67]]}}, "density": {"method": "The volume that VASP's r²SCAN gave after the learned potential's quench.", "known_error": "Against 31 measured amorphous metals it was 3% high on average, and its root-mean-square error in a change was 9%.", "g_per_cm3": 8.35}}